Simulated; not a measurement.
{"material": "amorphous Si₇₇Zr₁₄B₉ oxide", "family": "silicate glasses and oxynitrides", "design": {"base": "Si", "second": "B", "second_percent": 9, "third": "Zr", "third_percent": 14, "fourth": null, "fourth_percent": 0, "nitrogen": 0}, "nominal_atomic_percent": {"B": 3.05, "O": 66.16, "Si": 26.06, "Zr": 4.74}, "method": "The learned potential PET-MAD-S 1.6 cooled 6 melts of about 100 atoms (starting temperature 4100 to 4500 K) at 110 to 120 K/ps, with its pressure corrected to DFT's, to 45% of their starting temperature, and then to 300 K in a few ps. r²SCAN+rVV10 then relaxed each glass's atoms and volume at 0 K. Springs kept the hot anions from pairing. So fast a quench leaves more disorder than a real glass has, and the composition may really crystallise or unmix. VASP then calculated the cells in r²SCAN+rVV10 at one k-point, without spin. A cell counts as relaxed if no force is over 0.15 eV/Å. A learned potential proposes how the ions follow a strain or a field, and directions in which it slides are pinned. That can leave one cell's modulus a fifth too high. The moduli are Voigt's averages, an upper bound. Neighbours are counted within 1.32 times the cation's usual distance to its three nearest anions, and their means are over the cations. The mean bond length averages each kind of bond's median. The formation energy is from the elements' crystals and molecules, whose runs had their own cutoff and k-meshes, with no correction. The electrons' responses are plain r²SCAN's. The spectrum is of independent electrons on a finer mesh, with the empty bands raised by HSE06's shift. Tauc's line is fitted where α is 30,000 to 200,000 per cm, and no gap is given where it ends well below the cells' lowest transitions. The index is at 633 nm, from ε∞ in a finite field, with that spectrum's dispersion.", "check_against_measurements": {"summary": "Against measurements on dense films and bulk glasses of oxides and oxynitrides, this method's mean error, and its root-mean-square error in a change, were: density 1% low and 5% (45 cases); Young's modulus 18% low and 21% (29 cases); index 1% high and 3% (34 cases); dielectric constant κ 3% low and 37% (76 cases); Tauc gap 13% low and 23% (31 cases, and 1 with no value). Over amorphous materials of all sorts, they were 1% high and 2% for 50 bond lengths, and 1% high and 13% for 53 coordination numbers. No formation energy or thermal conductivity was compared.", "properties": {"density": {"bar": "met", "least_change_taken_as_resolved": "12%"}, "Young's modulus": {"bar": "missed, with an error in a change of 21% (23% among films), against a bar of 11% and 64% for predicting no change", "least_change_taken_as_resolved": "26%"}, "refractive index": {"bar": "missed, with an error in a change of 4.1% among films, against a bar of 3.5% and 19% for predicting no change", "least_change_taken_as_resolved": "7%"}, "dielectric constant κ": {"bar": "missed, with an error in a change of 37% (45% among films), against a bar of 15% and 90% for predicting no change", "least_change_taken_as_resolved": "57%"}, "Tauc gap": {"bar": "missed, with an error in a change of 23%, against a bar of 9% and 39% for predicting no change", "least_change_taken_as_resolved": "26%"}, "mean bond length": {"bar": "missed, with an error in a change of 2.7% among films, against a bar of 2% and 22% for predicting no change", "least_change_taken_as_resolved": "4%"}, "mean coordination number": {"bar": "missed, with an error in a change of 13% (15% among films), against a bar of 10% and 69% for predicting no change", "least_change_taken_as_resolved": "17%"}}}, "density_g_per_cm3": {"mean": 2.559, "standard_error": 0.025, "cells": 6}, "youngs_modulus_gpa": {"mean": 60.704, "standard_error": 2.132, "cells": 6}, "refractive_index": {"mean": 1.545, "standard_error": 0.008, "cells": 4}, "static_dielectric_constant": {"mean": 4.786, "standard_error": 0.094, "cells": 4}, "tauc_gap_ev": {"mean": 6.216, "standard_error": 0.031, "cells": 4}, "mean_coordination": {"mean": 4.05, "standard_error": 0.027, "cells": 6}, "mean_bond_length_angstrom": {"mean": 1.67, "standard_error": 0.006, "cells": 6}, "formation_energy_ev_per_atom": {"mean": -3.008, "standard_error": 0.008, "cells": 6}, "reuss_lower_bound_on_youngs_modulus_gpa": 51.836, "neighbours": {"B": {"O": {"number": 3.0, "median_distance_angstrom": 1.367}}, "O": {"B": {"number": 0.137, "median_distance_angstrom": 1.367}, "Si": {"number": 1.577, "median_distance_angstrom": 1.619}, "Zr": {"number": 0.357, "median_distance_angstrom": 2.013}}, "Si": {"O": {"number": 3.994, "median_distance_angstrom": 1.619}}, "Zr": {"O": {"number": 5.036, "median_distance_angstrom": 2.013}}}, "spectrum": {"note": "Near and below the gap it includes the defect states that so fast a quench leaves.", "photon_energy_ev": [5.2, 5.7, 6.2, 6.7, 7.2, 7.7, 8.2, 8.7, 9.2], "epsilon_2": [0.0, 0.001, 0.017, 0.148, 0.504, 0.962, 0.95, 0.981, 1.097]}, "notes_on_the_results": {"remarks": ["HSE06's highest filled and lowest empty levels at Γ, which may be a defect's, lie 6.10, 6.01, 6.27, 5.69 eV apart in the cells. It puts the six levels on each side of the gap 1.22 eV further apart, on average, than r²SCAN does.", "Tauc's line is fitted to the cells' mean r²SCAN spectrum of independent electrons, raised by that much, where α is 30,000 to 200,000 cm⁻¹. α first reaches 10,000 cm⁻¹ at 6.50 eV and 100,000 cm⁻¹ at 7.20 eV.", "The cells' own indices are 1.553, 1.564, 1.536, 1.527, and those cells' mean density is 2.552 g/cm³."]}, "run_times": ["melt and quench on the learned potential PET-MAD-S 1.6 (with VASP's single points, to correct its pressure), 6 runs (98 to 103 atoms): 3,771 to 7,371 s each on 4 vCPUs (AMD EPYC, Intel Xeon).", "r²SCAN+rVV10 relaxation in VASP, 6 runs (98 to 103 atoms): 345 to 954 s each on 16 vCPUs (AMD EPYC).", "r²SCAN response to a field in VASP, 4 runs (98 to 103 atoms): 868 to 2,184 s each on 16 vCPUs (AMD EPYC, Intel Xeon).", "r²SCAN+rVV10 force constants in VASP, 4 runs (98 to 103 atoms): 381 to 605 s each on 16 vCPUs (AMD EPYC, Intel Xeon).", "r²SCAN+rVV10 elastic constants in VASP, 6 runs (98 to 103 atoms): 835 to 1,547 s each on 16 vCPUs (AMD EPYC).", "HSE06 levels in VASP, 4 runs (98 to 103 atoms): 143 to 206 s each on 16 vCPUs (AMD EPYC, Intel Xeon).", "r²SCAN optical spectrum in VASP, 4 runs (98 to 103 atoms): 569 to 957 s each on 16 vCPUs (AMD EPYC).", "r²SCAN response to a field in VASP (again, by damped steps, as the Born charges had missed their sum rule) (98 atoms): 1,142 s on 16 vCPUs (Intel Xeon)."]}